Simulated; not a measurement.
{"formula": "Ba4LaSn3O12", "space_group": "Im-3m", "property": "Bader charges", "method": {"name": "r²SCAN, with Bader's analysis of the density", "program": "our DFT code", "known_error": "In our tests on over 100 crystals, our DFT code's and VASP's mean charges of an element differed by 0.01 e in the median, and by about 0.3 e at most, in perchlorates, where our DFT code's match a calculation with all the electrons."}, "notes": ["A Bader charge is not an oxidation state: in a salt it's usually smaller, and in an alloy it also counts how the atoms share the space.", "Our own script averages the atoms' charges, and gives any maximum of the density on a bond between two like atoms of a non-metal or metalloid to those atoms.", "Electrons between the atoms, as in an electride, count as an atom's unless the density has a maximum there.", "The values leave out spin–orbit coupling.", "The remaining notes are on the crystal's structure and ground state.", "Without a U, r²SCAN can turn an insulating oxide or halide with moments into a metal.", "r²SCAN can give a metal moments that are too large, or that the real one lacks, and can choose the wrong order."], "caution": "The crystal's structure or ground state is in some doubt; see the notes after the results.", "structure": {"cell": {"a": 8.538}, "sites": [["Ba", "8c", 0.25, 0.25, 0.25], ["La", "2a", 0, 0, 0], ["Sn", "6b", 0, 0.5, 0.5], ["O", "12d", 0.25, 0, 0.5], ["O", "12e", 0.2692, 0, 0]], "relaxed_in": "r²SCAN", "starting_structure": "a calculated one from the Alexandria database"}, "values": {"mean_charges_e": {"Ba": 1.6, "La": 2.09, "Sn": 2.54, "O": -1.34}, "mean_basin_volumes_Å3": {"Ba": 23.5, "La": 16.4, "Sn": 9.8, "O": 14.3}}, "ground_state": {"method": "r²SCAN", "program": "our DFT code", "energy_above_hull_meV_per_atom": 74, "magnetic_order": "ferromagnetic", "kind_of_order_is_decided_in_this_method": false}, "notes_on_the_results": {"notes": ["The remaining notes are on the crystal's structure and ground state.", "The magnetic order is undecided, since a rougher run with opposed spins, which are slight within the atomic spheres, ended near or below parallel spins and wasn't followed up.", "The ground state's Fermi level lies about 0.1 eV below a gap of about 3.7 eV, with 1 hole between them for every 20 atoms. A functional without exact exchange, or a high symmetry, can spread out a carrier that the real crystal traps."]}, "run_times": {"this_property": ["Our DFT code, r²SCAN single point with Bader charges (20 atoms, 7×7×7 k-mesh, spin-polarised): 26 s on 16 vCPUs (AMD EPYC)."]}}